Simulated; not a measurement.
{"material": "amorphous Fe₇₂B₁₇Zr₁₁", "nominal_atomic_percent": {"B": 17.0, "Fe": 72.0, "Zr": 11.0}, "how_its_cells_were_made": "The learned potential PET-OMat-S 1.0 cooled 4 melts of about 100 atoms (starting temperature 3100 to 3200 K) at 85 to 87 K/ps, with its pressure corrected to DFT's, to 45% of their starting temperature, and then to 300 K in a few ps. VASP, in r²SCAN at one k-point, with collinear spin from a ferromagnetic start, then relaxed each glass's atoms and volume at 0 K. So fast a quench leaves more disorder than a real glass has, and the composition may really crystallise or unmix.", "cell": "Number 1 of 3. One cell's values scatter about the glass's.", "atoms_in_the_cell": {"B": 16, "Fe": 70, "Zr": 11}, "structure": {"method": "A learned potential's quench, relaxed in r²SCAN by VASP.", "cubic_cell_side_angstrom": 10.531, "positions_angstrom": {"B": [[0.61, 4.96, 1.41], [2.87, 9.42, 8.45], [10.12, 4.08, 5.49], [1.26, 1.13, 2.88], [1.23, 9.22, 4.86], [3.39, 3.34, 2.62], [4.95, 6.04, 7.47], [3.0, 7.32, 3.44], [1.02, 6.05, 8.59], [0.82, 5.19, 4.89], [3.96, 9.76, 7.14], [4.32, 1.21, 10.5], [8.71, 9.75, 3.99], [6.01, 7.39, 7.84], [6.42, 4.32, 4.94], [4.65, 2.37, 7.01]], "Fe": [[7.16, 5.58, 7.97], [4.23, 3.15, 9.13], [10.42, 6.36, 10.36], [3.0, 4.76, 0.84], [0.83, 4.87, 6.93], [0.88, 0.71, 1.01], [9.41, 6.22, 5.46], [7.09, 9.55, 2.69], [1.38, 3.02, 1.77], [8.11, 5.65, 10.28], [7.51, 1.91, 1.4], [0.39, 8.97, 0.59], [6.42, 3.11, 7.9], [7.55, 9.93, 0.29], [7.92, 3.53, 3.61], [3.72, 7.04, 1.54], [9.84, 2.09, 2.61], [4.08, 9.23, 2.48], [1.17, 6.91, 1.95], [9.27, 2.12, 5.27], [7.09, 3.45, 10.06], [7.57, 5.92, 3.85], [7.76, 1.06, 3.61], [8.08, 7.94, 7.03], [7.46, 7.71, 9.42], [5.66, 2.44, 3.07], [9.53, 6.2, 8.08], [5.14, 7.78, 4.07], [7.62, 9.98, 8.37], [1.1, 10.26, 9.17], [10.47, 0.23, 4.2], [2.61, 0.22, 4.14], [2.94, 10.1, 0.39], [2.71, 3.18, 7.16], [8.19, 1.75, 7.5], [8.99, 3.9, 8.63], [1.1, 7.18, 4.39], [4.96, 3.04, 0.9], [9.73, 10.46, 7.36], [3.96, 7.74, 7.56], [9.79, 8.85, 5.54], [10.22, 4.45, 3.35], [3.0, 5.4, 8.19], [6.22, 6.37, 5.81], [9.18, 5.98, 2.02], [4.16, 2.97, 4.82], [5.87, 0.63, 7.31], [3.29, 1.35, 2.12], [6.47, 2.23, 5.5], [9.66, 8.08, 3.21], [4.0, 0.85, 5.86], [3.26, 8.75, 5.19], [2.1, 5.06, 3.11], [6.3, 1.25, 9.73], [2.39, 1.86, 10.14], [1.62, 9.23, 2.67], [5.51, 0.4, 1.49], [5.42, 10.51, 4.22], [7.02, 4.51, 1.63], [7.77, 10.44, 5.79], [3.75, 0.91, 8.48], [5.08, 4.33, 6.53], [8.15, 4.17, 6.25], [9.35, 10.32, 1.99], [7.51, 8.17, 4.65], [9.65, 8.67, 9.08], [5.75, 8.94, 6.35], [8.82, 8.05, 0.9], [0.01, 2.61, 7.26], [9.32, 3.78, 0.92]], "Zr": [[4.88, 5.17, 3.11], [1.0, 3.94, 9.63], [5.23, 5.66, 9.88], [3.17, 5.88, 5.6], [6.46, 7.39, 1.57], [1.18, 7.93, 7.12], [1.63, 0.42, 6.67], [1.54, 2.83, 4.6], [2.36, 7.5, 9.95], [9.38, 1.27, 9.88], [5.13, 9.23, 9.54]]}}, "density": {"method": "The volume that VASP's r²SCAN gave after the learned potential's quench.", "known_error": "Against 31 measured amorphous metals it was 3% high on average, and its root-mean-square error in a change was 9%.", "g_per_cm3": 7.23}}